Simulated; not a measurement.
{"material": "amorphous Si₆₅B₂₅Mg₁₀ oxynitride with 59% N", "family": "silicate glasses and oxynitrides", "design": {"base": "Si", "second": "Mg", "second_percent": 10, "third": "B", "third_percent": 25, "fourth": null, "fourth_percent": 0, "nitrogen": 59}, "nominal_atomic_percent": {"B": 10.55, "Mg": 4.22, "N": 34.11, "O": 23.71, "Si": 27.42}, "method": "One cell of this glass, which learned potentials quenched from the melt and DFT then relaxed. One cell's values scatter about the glass's. Springs kept the hot anions from pairing. So fast a quench leaves more disorder than a real glass has, and the composition may really crystallise or unmix. VASP then calculated the cells in r²SCAN+rVV10 at one k-point, without spin. A cell counts as relaxed if no force is over 0.15 eV/Å. A learned potential proposes how the ions follow a strain or a field, and directions in which it slides are pinned. That can leave one cell's modulus a fifth too high. The moduli are Voigt's averages, an upper bound. Neighbours are counted within 1.32 times the cation's usual distance to its three nearest anions, and their means are over the cations. The mean bond length averages each kind of bond's median. The formation energy is from the elements' crystals and molecules, whose runs had their own cutoff and k-meshes, with no correction. The electrons' responses are plain r²SCAN's. The spectrum is of independent electrons on a finer mesh, with the empty bands raised by HSE06's shift. Tauc's line is fitted where α is 30,000 to 200,000 per cm, and no gap is given where it ends well below the cells' lowest transitions. The index is at 633 nm, from ε∞ in a finite field, with that spectrum's dispersion.", "check_against_measurements": {"summary": "Against measurements on dense films and bulk glasses of oxides and oxynitrides, this method's mean error, and its root-mean-square error in a change, were: density 1% low and 5% (45 cases); Young's modulus 18% low and 21% (29 cases); index 1% high and 3% (34 cases); dielectric constant κ 3% low and 37% (76 cases); Tauc gap 13% low and 23% (31 cases, and 1 with no value). Over amorphous materials of all sorts, they were 1% high and 2% for 50 bond lengths, and 1% high and 13% for 53 coordination numbers. No formation energy or thermal conductivity was compared.", "properties": {"density": {"bar": "met", "least_change_taken_as_resolved": "12%"}, "Young's modulus": {"bar": "missed, with an error in a change of 21% (23% among films), against a bar of 11% and 64% for predicting no change", "least_change_taken_as_resolved": "26%"}, "refractive index": {"bar": "missed, with an error in a change of 4.1% among films, against a bar of 3.5% and 19% for predicting no change", "least_change_taken_as_resolved": "7%"}, "dielectric constant κ": {"bar": "missed, with an error in a change of 37% (45% among films), against a bar of 15% and 90% for predicting no change", "least_change_taken_as_resolved": "45%"}, "Tauc gap": {"bar": "missed, with an error in a change of 23%, against a bar of 9% and 39% for predicting no change", "least_change_taken_as_resolved": "26%"}, "mean bond length": {"bar": "missed, with an error in a change of 2.7% among films, against a bar of 2% and 22% for predicting no change", "least_change_taken_as_resolved": "4%"}, "mean coordination number": {"bar": "missed, with an error in a change of 13% (15% among films), against a bar of 10% and 69% for predicting no change", "least_change_taken_as_resolved": "17%"}}}, "caution": "Some of these results are doubtful; see the notes after them.", "atoms_in_the_cell": {"B": 10, "Mg": 4, "N": 34, "O": 24, "Si": 28}, "density_g_per_cm3": 2.452, "youngs_modulus_gpa": 115.195, "mean_coordination": 3.667, "mean_bond_length_angstrom": 1.68, "formation_energy_ev_per_atom": -1.689, "bulk_modulus_gpa": 77.872, "shear_modulus_gpa": 45.951, "failures": [], "structure_from_the_learned_potential": {"cubic_cell_side_angstrom": 10.797, "positions_angstrom": {"B": [[2.994, 5.654, 7.131], [5.727, 3.923, 5.595], [6.506, 2.336, 9.698], [10.561, 7.575, 10.719], [9.445, 3.735, 4.591], [8.963, 8.777, 9.569], [3.287, 2.478, 0.357], [0.904, 1.132, 3.368], [0.727, 7.412, 4.504], [1.235, 8.399, 9.008]], "Mg": [[4.145, 6.415, 5.043], [1.805, 0.762, 9.262], [4.79, 6.721, 8.547], [0.539, 9.979, 0.539]], "N": [[4.435, 2.009, 3.827], [3.28, 4.843, 8.247], [6.292, 0.865, 10.278], [8.823, 7.746, 8.517], [4.565, 7.695, 2.016], [9.733, 8.759, 10.719], [6.714, 5.889, 8.844], [3.644, 9.97, 3.544], [10.562, 4.112, 5.455], [0.135, 1.621, 2.351], [3.0, 2.251, 9.733], [7.489, 1.919, 8.451], [6.999, 3.431, 10.557], [2.577, 5.918, 1.372], [2.236, 3.036, 1.188], [5.936, 0.331, 2.258], [1.413, 0.545, 4.366], [4.63, 4.469, 5.072], [6.252, 10.481, 4.599], [6.726, 3.451, 2.643], [3.878, 7.69, 10.074], [4.556, 2.148, 0.996], [1.422, 8.621, 4.995], [5.431, 3.223, 8.838], [6.708, 3.249, 6.121], [3.943, 10.149, 0.643], [1.725, 9.586, 9.658], [8.35, 9.962, 8.818], [1.831, 8.642, 1.714], [10.655, 6.613, 1.026], [2.194, 4.048, 3.789], [8.612, 4.928, 4.452], [10.523, 7.05, 5.521], [8.561, 4.774, 1.632]], "O": [[0.666, 7.367, 9.698], [8.578, 1.962, 1.362], [1.366, 8.194, 7.656], [0.995, 6.657, 3.428], [5.329, 9.255, 6.874], [8.669, 0.084, 3.12], [6.607, 6.175, 2.984], [10.075, 9.493, 6.745], [2.021, 5.446, 6.14], [5.577, 7.829, 4.62], [5.123, 1.153, 7.114], [3.116, 10.449, 6.193], [8.906, 5.544, 7.159], [4.289, 4.316, 2.376], [4.002, 10.264, 8.771], [2.472, 2.9, 5.902], [4.969, 5.388, 0.009], [10.63, 3.77, 0.457], [9.154, 2.522, 4.043], [7.685, 8.729, 6.116], [0.543, 1.162, 10.673], [3.794, 6.754, 6.884], [9.231, 5.468, 9.86], [7.169, 8.718, 2.719]], "Si": [[3.71, 3.42, 8.832], [2.372, 10.041, 4.752], [7.455, 0.455, 9.182], [6.224, 2.375, 7.414], [5.174, 0.565, 0.744], [4.903, 0.362, 3.68], [7.157, 10.301, 3.11], [5.976, 7.631, 2.962], [8.663, 8.986, 7.382], [6.216, 9.081, 5.544], [3.436, 9.124, 2.012], [8.379, 6.102, 8.607], [7.719, 3.339, 1.245], [3.516, 3.217, 4.64], [4.013, 6.647, 0.616], [0.662, 2.443, 0.86], [6.124, 4.69, 9.821], [4.36, 10.517, 7.229], [9.816, 5.195, 0.565], [2.674, 4.391, 2.172], [3.396, 9.3, 10.005], [5.117, 2.929, 2.453], [9.27, 1.55, 2.768], [1.33, 7.019, 1.845], [1.44, 4.121, 5.349], [7.621, 4.932, 3.063], [9.634, 5.597, 5.728], [0.42, 8.383, 6.387]]}}, "structure_relaxed_by_dft": {"cubic_cell_side_angstrom": 10.785, "positions_angstrom": {"B": [[2.98, 5.684, 7.145], [5.716, 3.963, 5.59], [6.483, 2.319, 9.686], [10.55, 7.56, 10.707], [9.437, 3.704, 4.598], [8.971, 8.77, 9.534], [3.286, 2.47, 0.364], [0.906, 1.143, 3.408], [0.737, 7.4, 4.483], [1.249, 8.387, 8.997]], "Mg": [[4.037, 6.445, 5.038], [1.755, 0.788, 9.237], [4.818, 6.761, 8.524], [0.551, 9.953, 0.522]], "N": [[4.433, 2.015, 3.832], [3.251, 4.866, 8.249], [6.294, 0.846, 10.264], [8.83, 7.728, 8.484], [4.546, 7.678, 2.018], [9.732, 8.747, 10.686], [6.705, 5.89, 8.832], [3.626, 9.967, 3.536], [10.555, 4.106, 5.46], [0.141, 1.635, 2.386], [2.986, 2.268, 9.723], [7.463, 1.906, 8.427], [6.996, 3.42, 10.527], [2.573, 5.903, 1.364], [2.238, 3.012, 1.209], [5.93, 0.337, 2.265], [1.393, 0.569, 4.433], [4.622, 4.513, 5.061], [6.239, 10.459, 4.605], [6.727, 3.436, 2.631], [3.885, 7.689, 10.063], [4.563, 2.146, 0.987], [1.433, 8.606, 4.986], [5.407, 3.234, 8.814], [6.686, 3.258, 6.099], [3.939, 10.14, 0.646], [1.742, 9.589, 9.612], [8.36, 9.949, 8.776], [1.826, 8.63, 1.692], [10.633, 6.6, 1.031], [2.188, 4.047, 3.793], [8.607, 4.904, 4.442], [10.502, 7.041, 5.492], [8.552, 4.763, 1.626]], "O": [[0.712, 7.36, 9.725], [8.571, 1.943, 1.368], [1.333, 8.16, 7.644], [1.027, 6.636, 3.419], [5.346, 9.242, 6.886], [8.659, 0.061, 3.132], [6.605, 6.162, 2.986], [10.062, 9.489, 6.701], [2.028, 5.47, 6.12], [5.541, 7.814, 4.621], [5.117, 1.165, 7.086], [3.134, 10.423, 6.187], [8.888, 5.521, 7.141], [4.284, 4.303, 2.385], [4.051, 10.255, 8.772], [2.488, 2.917, 5.912], [4.954, 5.366, 0.006], [10.615, 3.754, 0.465], [9.131, 2.486, 4.071], [7.68, 8.677, 6.082], [0.544, 1.143, 10.693], [3.785, 6.787, 6.891], [9.223, 5.459, 9.841], [7.148, 8.697, 2.73]], "Si": [[3.683, 3.437, 8.814], [2.364, 10.041, 4.75], [7.456, 0.443, 9.159], [6.211, 2.394, 7.402], [5.175, 0.564, 0.744], [4.894, 0.367, 3.686], [7.141, 10.283, 3.116], [5.952, 7.607, 2.965], [8.657, 8.963, 7.348], [6.203, 9.054, 5.539], [3.43, 9.114, 2.007], [8.372, 6.09, 8.589], [7.718, 3.325, 1.228], [3.528, 3.238, 4.638], [4.003, 6.63, 0.605], [0.664, 2.433, 0.885], [6.109, 4.678, 9.797], [4.372, 10.509, 7.226], [9.806, 5.185, 0.56], [2.671, 4.379, 2.173], [3.406, 9.305, 9.987], [5.118, 2.917, 2.448], [9.26, 1.531, 2.779], [1.325, 7.005, 1.832], [1.445, 4.125, 5.351], [7.612, 4.912, 3.054], [9.617, 5.586, 5.711], [0.414, 8.368, 6.362]]}}, "notes_on_the_results": {"known_limit": "Over the 6 cells of amorphous Si₆₅B₂₅Mg₁₀ oxynitride with 59% N, 6 of the 63 B atoms have only two neighbours. The learned potential's fast quench often leaves such atoms, so boron's coordination here, and the properties that depend on it, needn't be a real glass's."}, "run_times": ["melt and quench on the learned potential PET-MAD-S 1.6 (with VASP's single points, to correct its pressure), 6 runs (97 to 102 atoms): 5,933 to 6,905 s each on 4 vCPUs (AMD EPYC).", "r²SCAN+rVV10 relaxation in VASP, 6 runs (97 to 102 atoms): 182 to 681 s each on 16 vCPUs (AMD EPYC, Intel Xeon).", "r²SCAN response to a field in VASP, 4 runs (97 to 102 atoms): 558 to 698 s each on 16 vCPUs (AMD EPYC, Intel Xeon).", "r²SCAN+rVV10 force constants in VASP, 4 runs (97 to 102 atoms): 345 to 783 s each on 16 vCPUs (AMD EPYC, Intel Xeon).", "r²SCAN+rVV10 elastic constants in VASP, 6 runs (97 to 102 atoms): 551 to 1,126 s each on 16 vCPUs (AMD EPYC, Intel Xeon).", "HSE06 levels in VASP, 4 runs (97 to 102 atoms): 68 to 148 s each on 16 vCPUs (AMD EPYC, Intel Xeon).", "r²SCAN optical spectrum in VASP, 4 runs (97 to 102 atoms): 353 to 598 s each on 16 vCPUs (AMD EPYC, Intel Xeon)."]}